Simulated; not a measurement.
{"formula": "Ca2PaScBi4", "space_group": "P2/m", "property": "relaxed structure and formation energy", "method": {"name": "r²SCAN+rVV10", "program": "dft", "known_error": "On compounds of Pa to Cm in our tests, with or without rVV10, it missed over 50 measured formation enthalpies by 0.07 to 0.08 eV per atom and 147 volumes by 2.2% on average. Its competing phases and elements may have used any of our builds. Put on one zero, their energies agreed within 0.13 meV per atom in nine of ten, but about one magnetic run in fifty ended in another state."}, "notes": ["A learned potential took the relaxation's first steps, and DFT finished it. No distortion of lower symmetry was looked for, except any that an order of spins or orbitals brings, so the crystal may be unstable against one.", "The values with spin–orbit coupling rest on a further run, with no atom moved. All the others leave it out. With Pa to Cm we haven't tested the coupling's effect on the formation energy against measurement, and it can differ much between functionals and between programs.", "The hull is built from a list of measured and predicted phases of these elements, in the same method. Most of those were relaxed by a learned potential and then loosely by DFT, which in a few left the potential's cell as it was.", "In our tests the cohesive energies of 22 transition metals missed by 0.4 eV per atom on average, and a compound carries its elements' errors in proportion.", "In our tests the cohesive energies of Th to Cm missed by up to 1 eV per atom.", "Without spin–orbit coupling, which lowers free atoms of Tl, Pb, Bi and Po, the cohesive energy is too high.", "A label such as Ca1 counts that element's sites, in the structure's order.", "Our list of phases has no other structure of this formula, so none was compared.", "Few compounds of Pa have been made, so a missing competing phase is likelier than usual.", "Protactinium has no stable isotope, so this crystal is radioactive.", "Its two gaps alone don't show whether spin–orbit coupling has inverted the bands.", "Without spin–orbit coupling, the gap in r²SCAN+rVV10 of a compound of Pb, Bi or Po can be far wider than the real one, as it is in PbTe and Bi₂Te₃.", "With spin–orbit coupling a gap in r²SCAN+rVV10 is usually too narrow, unless the bands are inverted, so it needn't be nearer the real one than the gap without."], "caution": "Some of these results are doubtful; see the notes after them.", "structure": {"cell": {"a": 7.615, "b": 4.474, "c": 7.803, "beta": 109.24}, "sites": [["Ca", "1a", 0, 0, 0], ["Ca", "1e", 0.5, 0.5, 0], ["Pa", "1f", 0, 0.5, 0.5], ["Sc", "1g", 0.5, 0, 0.5], ["Bi", "2m", 0.2497, 0, 0.7342], ["Bi", "2n", 0.2602, 0.5, 0.2704]], "relaxed_in": "r²SCAN+rVV10", "before_relaxation": {"source": "a calculated one from the Alexandria database", "space_group": "P2/m", "cell": {"a": 7.677, "b": 4.513, "c": 7.883, "beta": 109.19}, "sites": [["Ca", "1a", 0, 0, 0], ["Ca", "1e", 0.5, 0.5, 0], ["Pa", "1f", 0, 0.5, 0.5], ["Sc", "1g", 0.5, 0, 0.5], ["Bi", "2m", 0.2493, 0, 0.7332], ["Bi", "2n", 0.2604, 0.5, 0.2714]]}}, "values": {"formation_energy_eV_per_atom": -0.795, "energy_above_hull_meV_per_atom": 14, "cohesive_energy_eV_per_atom": 4.01, "band_gap_eV": 0.4, "gap_is_direct": true, "least_direct_gap_eV": 0.4, "density_g_per_cm3": 7.89, "volume_Å3_per_atom": 31.38, "magnetic_order": "none", "formation_energy_with_spin_orbit_eV_per_atom": -0.805, "band_gap_with_spin_orbit_eV": 0.1, "least_direct_gap_with_spin_orbit_eV": 0.1, "dimensions_of_bonding": 3, "is_polar": false, "nearest_neighbours_Å": {"Sc–Bi": 3.04, "Pa–Bi": 3.08, "Ca–Bi": 3.21}, "neighbours": {"Ca1": "6 Bi (2 at 3.24 and 4 at 3.26 Å) [octahedron, angles 87 to 93°]", "Ca2": "6 Bi at 3.21 Å [octahedron, angles 85 to 95°]", "Pa": "6 Bi (2 at 3.08 and 4 at 3.11 Å) [octahedron]", "Sc": "6 Bi (2 at 3.04 and 4 at 3.06 Å) [octahedron, angles 86 to 94°]", "Bi1": "1 Sc at 3.04 Å, 2 Pa at 3.11 Å and 3 Ca (2 at 3.21 and 1 at 3.24 Å)", "Bi2": "2 Sc at 3.06 Å, 1 Pa at 3.08 Å and 3 Ca (1 at 3.21 and 2 at 3.26 Å)"}, "lowest_mixture_of_other_formulas": [{"formula": "Ca2PaBi3", "space_group": "Fddd", "share_of_atoms": 0.75, "formation_energy_eV_per_atom": -0.79, "structure_is_from": "Alexandria"}, {"formula": "ScBi", "space_group": "P6_3/mmc", "share_of_atoms": 0.25, "formation_energy_eV_per_atom": -0.864, "structure_is_from": "our own calculations"}], "energy_above_that_mixture_meV_per_atom": 14}, "notes_on_the_results": {"notes": ["With a gap as narrow as this crystal's, r²SCAN+rVV10 can put the wrong valley lowest, as it does in Ge.", "The formation energy is relative to fcc Ca, tetragonal Pa, hcp Sc (ferromagnetic in r²SCAN+rVV10, unlike the real metal; the moments lower that metal by about 40 meV per Sc atom) and rhombohedral Bi.", "No moments survive from a start with parallel spins.", "The band gap is direct, at Γ."]}, "run_times": {"relaxation_and_ground_state": ["The learned potential PET-MAD, first guess at the structure, which DFT may not use (8 atoms): 15 s on 4 vCPUs (AMD EPYC).", "r²SCAN+rVV10 single point, 4 runs (8 atoms): from 13 s (54 k-points) to 36 s (192 k-points) on 4 vCPUs (Intel Xeon), summing to 1.7 min.", "r²SCAN+rVV10 relaxation (8 atoms, 80 k-points, 5 steps): 13 s on 16 vCPUs (Intel Xeon).", "r²SCAN+rVV10 single point with band energies (8 atoms, 96 k-points, bands at 162 k-points): 14 s on 16 vCPUs (Intel Xeon).", "r²SCAN+rVV10 single point with band energies (8 atoms, 96 k-points, bands at 5 k-points): 25 s on 4 vCPUs (Intel Xeon).", "r²SCAN+rVV10+SOC single point with band energies, 2 runs (8 atoms, 54 k-points): 18 s (with a search for the band edges over many further k-points) and 31 s (bands at 11 k-points) on 16 vCPUs (Intel Xeon).", "Together these used 30 vCPU-minutes."]}}